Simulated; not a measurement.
{"formula": "Ag2CuFeF7", "space_group": "C2/c", "property": "band gap", "method": {"name": "HSE06, without phonons or spin–orbit coupling", "program": "dft", "known_error": "In our tests on 44 magnetic insulators of 3d metals, HSE06 missed the measured gap, mostly an edge of absorption, by 0.7 eV on average, and was usually too wide."}, "notes": ["Excitations within a partly filled d shell can absorb light far below this gap.", "Coordinates of k are in the reciprocal axes of the conventional cell.", "The remaining notes are on the crystal's structure and ground state.", "r²SCAN+U can choose the wrong magnetic order, or give one to a crystal that really has none."], "structure": {"cell": {"a": 12.566, "b": 7.474, "c": 7.552, "beta": 124.05}, "sites": [["Ag", "4a", 0, 0, 0], ["Ag", "4c", 0.25, 0.25, 0], ["Cu", "4d", 0.25, 0.25, 0.5], ["Fe", "4b", 0, 0.5, 0], ["F", "4e", 0, 0.5697, 0.25], ["F", "8f", 0.1156, 0.3073, 0.149], ["F", "8f", 0.1419, 0.3364, 0.5943], ["F", "8f", 0.1577, 0.0316, 0.4231]], "relaxed_in": "r²SCAN+U (U = 2.5 eV on Fe)", "starting_structure": "a guess, made by putting other elements into another crystal's structure, and relaxing or resizing it with learned potentials"}, "values": {"band_gap_eV": 3.08, "gap_type": "indirect, but nearly direct", "valence_top_at": "zone-boundary point k = (0, 0, 0.5)", "conduction_bottom_at": "zone-boundary point k = (1, 0, −0.5)", "least_direct_gap_eV": 3.11, "least_direct_gap_at": "zone-boundary point k = (0, 0, 0.5)", "sizes_of_the_largest_moments_within_atomic_spheres_μB": {"Fe": 4.08, "Cu": 0.82, "F": 0.1}}, "ground_state": {"method": "r²SCAN+U", "program": "dft", "energy_above_hull_meV_per_atom": 7, "band_gap_eV": 1.36, "magnetic_order": "antiferromagnetic"}, "notes_on_the_results": {"notes": ["The remaining notes are on the crystal's structure and ground state.", "The crystal's relaxation began in space group Imma with 22 atoms in the primitive cell, and didn't keep that symmetry."]}, "run_times": {"this_property": ["HSE06 single point with band energies (22 atoms, 3×3×3 k-mesh, bands at 8 k-points, spin-polarised): 80 s on 16 vCPUs (AMD EPYC)."]}}